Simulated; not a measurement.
{"formula": "Sr2TaVO6", "space_group": "I4/m", "property": "refractive index and optical absorption", "method": {"name": "r²SCAN+U by independent particles, moved to HSE06's gap, without excitons, local fields, phonons or spin–orbit coupling", "program": "dft", "known_error": "We have no test on magnets, and in our tests on 54 other crystals with direct gaps over 1.2 eV, it missed the refractive index measured below the gap by 3% on average."}, "notes": ["HSE06 can hold up moments and open a false gap in a compound that is really a metal, as many with one d electron or a mixed valence are.", "The onsets share the error of HSE06's gap. In our tests on seven magnetic oxides of Ti or V, HSE06's gap was 0.9 to 2.2 eV wider than the measured one.", "The remaining notes are on the crystal's structure and ground state.", "In our tests on oxides, the gap in r²SCAN with a U missed measured ones by 0.5 eV on average, and was about as often too wide as too narrow.", "r²SCAN+U can choose the wrong magnetic order, or give one to a crystal that really has none.", "With a U, an order of the d orbitals can distort a crystal far more than it really does."], "caution": "Some of these results are doubtful; see the notes after them.", "structure": {"cell": {"a": 5.548, "c": 8.092}, "sites": [["Sr", "4d", 0, 0.5, 0.25], ["Ta", "2a", 0, 0, 0], ["V", "2b", 0, 0, 0.5], ["O", "4e", 0, 0, 0.2447], ["O", "8h", 0.2141, 0.286, 0]], "relaxed_in": "r²SCAN+U (U = 1 eV on V)", "starting_structure": "a calculated one from the Open Quantum Materials Database"}, "values": {"refractive_index_at_long_wavelengths": 2.11, "electronic_permittivity": 4.44, "refractive_index_at_589_nm": 2.17, "refractive_index_at_589_nm_by_polarisation": {"across c": 2.18, "along c": 2.16}, "birefringence_at_long_wavelengths": 0.014, "birefringence_at_589_nm": 0.014, "abbe_number": null, "onset_of_direct_absorption_at_1_per_μm_eV": 4.15, "onset_above_band_gap_eV": 2.1, "onset_of_direct_absorption_at_10_per_μm_eV": 4.27, "direct_absorption_at_589_nm_per_μm": 0, "efficiency_of_an_ideal_solar_cell_0.5_μm_thick_by_direct_absorption_percent": 0.4}, "ground_state": {"method": "r²SCAN+U", "program": "dft", "energy_above_hull_meV_per_atom": 0, "magnetic_order": "antiferromagnetic"}, "notes_on_the_results": {"notes": ["Every transition is moved up by 1.27 eV, which makes the least direct gap 2.12 eV, as in HSE06. The band gap in HSE06 is 2.06 eV, and without phonons nothing is absorbed between the two.", "The transition across r²SCAN+U's least direct gap is forbidden or nearly so: its Kane energy 2|p|²/m is under 0.01 eV. The first transition at that point whose mean Kane energy is 1 eV or more lies 2.18 eV higher.", "Direct absorption that is under 1 per μm, but can still matter in a thick piece, begins at the least direct gap of 2.12 eV.", "The polarisations' onsets lie close together: their spread, from where one reaches 1 per μm to where all do, is 0.07 eV.", "Up to 9 eV, the mean ε₂, smoothed by 0.1 eV, has peaks of 5.8 at 4.4 eV, 1.6 at 5.5 eV and 6.9 at 7.3 eV.", "The mean index rises by 0.0506 from 656 to 486 nm, for an Abbe number of 23.1, which doesn't count, since the crystal absorbs at or near those wavelengths.", "Sunlight (AM1.5G) offers 13.3 mA/cm² above the band gap of 2.06 eV, of which a film 500 nm thick on a mirror, with no reflection at its front, absorbs 0.3 by direct transitions. With only the radiative loss of a perfect absorber with that gap, a film's efficiency would be 0.4%. That is as uncertain as the absorption near the edge.", "The shift exceeds the gap that it corrects, so the strength of the absorption near the edge is uncertain. Where that absorption is strong, the index is uncertain too, even at long wavelengths. In a magnet one shift for all transitions is crude, and those within an ion's own shell, which colour many such crystals, are missing.", "The remaining notes are on the crystal's structure and ground state.", "The crystal's relaxation began in space group C2/m with 10 atoms in the primitive cell, and ended within 0.03 Å of the higher symmetry of space group I4/m.", "Against the structure on which the magnetic orders were first compared, the lowest one's relaxation strains the crystal by up to 1.8% and shifts atoms by up to 0.21 Å."]}, "run_times": {"this_property": ["HSE06 single point with band energies (20 atoms, 36 k-points, bands at 8 k-points, spin-polarised): 95 s on 16 vCPUs (Intel Xeon).", "r²SCAN+U single point with independent-particle optics, 2 runs (20 atoms, 192 k-points, spin-polarised): 2.9 min (1 k-point for the optics, 66 empty bands) and 33 min (96 empty bands, k·p interpolation between the k-points) on 16 vCPUs (AMD EPYC).", "Together these used 9.9 vCPU-hours."]}}